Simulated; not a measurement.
{"material": "monolayer h-BN on NiTe₂", "family": "monolayer boron nitride on conductors", "design": {"channel": "h-BN", "contact": "NiTe2", "face": null}, "system": "monolayer h-BN on NiTe₂", "channel": "h-BN", "contact": "NiTe₂", "contact_structure": "1T", "contact_face": "(0001)", "method": "One unstrained sheet on a slab of the contact, relaxed in r²SCAN+rVV10 by our DFT code, with 0.1 eV of Gaussian smearing, from a structure that the learned potential PET-MAD had chosen and relaxed. The free sheet's HSE06 band edges, with spin–orbit shifts from r²SCAN in VASP, are placed by the electrostatic potential at the sheet's innermost atoms. The values are the cells' weighted mean.", "check_against_measurements": {"summary": "Against published spectra on nine clean conductors (graphite, and faces of Cu, Ni, Pt, Ir, Rh and Ru, such as those of Fernandez et al.), the hole barriers were all too low, by 0.49 eV on average. The change from one contact to another was 0.40 eV off (root mean square), against 0.93 for predicting no change, or 0.39 against 0.52 without Ni. Rh counts at the upper of its two bands, and Ru at an upper band that was read by eye from a figure of Brugger et al. (2008). With the value that they state, the change is 1.14 eV off, against 1.44. A tenth measured contact gave no result. The other properties, the metallic compounds and the layered conductors but graphite weren't compared. These figures are from single relaxations, with no second start close to the contact.", "properties": {"hole barrier": {"bar": "missed, with an error in a change of 1.14 eV if Ru counts at its source's own value, against a bar of 0.40 and 1.44 for predicting no change, though the least resolved change rests on the 0.40 eV that its upper band gives", "least_change_taken_as_resolved": "0.4 eV"}}}, "known_limit": "A grown sheet's large moiré, with its tightly and loosely bound regions, isn't represented. Free h-BN's calculated conduction edge lies at Γ and near the vacuum level, so it is probably a diffuse state outside the sheet, which a contact would move. It was shifted rigidly all the same. The barrier to the sheet's own band at K is about 0.5 eV higher.", "limits": "This is an ideal, clean and static contact to an undoped sheet, unlike a metal that is evaporated straight onto one. The free sheet's edges are moved rigidly, which leaves out the contact's screening of the gap and the mixing of their states. Barriers read from transistors can be far lower. Only pure Fe, Co and Ni have spin, and no charge density wave is looked for, though a contact's free top layer can relax into one. The sheet can shift one thin slab's work function by up to about 0.3 eV.", "definitions": "The electron barrier is the sheet's conduction edge less the Fermi level, and the hole barrier the Fermi level less its valence edge. The spacing is between the two facing planes of atoms. The work of separation parts the two without letting either relax.", "free_sheet": {"structure": "honeycomb", "lattice_A": [2.499, 2.499], "ionisation_energy_eV": 6.576, "electron_affinity_eV": 0.955}, "values": {"electron_barrier_eV": 3.36, "hole_barrier_eV": 2.261, "work_function_of_slab_underside_eV": 4.652, "vacuum_level_change_on_adding_sheet_eV": -0.277, "rigid_work_of_separation_J_per_m2": 0.263, "spacing_between_outer_planes_A": 3.596}, "cells": [{"contact_thickness": "2 layers", "contact_strains": [0.0024, 0.0024], "area_A2": 167.72, "weight": 1, "values": {"electron_barrier_eV": 3.36, "hole_barrier_eV": 2.261, "work_function_of_slab_underside_eV": 4.652, "vacuum_level_change_on_adding_sheet_eV": -0.277, "rigid_work_of_separation_J_per_m2": 0.263, "spacing_between_outer_planes_A": 3.596}, "largest_force_eV_per_A": 0.035, "structure_from_learned_potential": {"cell_A": [[-4.999, 12.987, 0.0], [-8.748, -10.823, 0.0], [0.0, 0.0, 25.604]], "symbols": ["B", "N", "B", "N", "B", "N", "B", "N", "B", "N", "B", "N", "B", "N", "B", "N", "B", "N", "B", "N", "B", "N", "B", "N", "B", "N", "B", "N", "B", "N", "B", "N", "B", "N", "B", "N", "B", "N", "B", "N", "B", "N", "B", "N", "B", "N", "B", "N", "B", "N", "B", "N", "B", "N", "B", "N", "B", "N", "B", "N", "B", "N", "Te", "Te", "Te", "Te", "Te", "Te", "Te", "Te", "Te", "Te", "Te", "Te", "Te", "Ni", "Ni", "Ni", "Ni", "Ni", "Ni", "Ni", "Ni", "Ni", "Ni", "Ni", "Ni", "Ni", "Te", "Te", "Te", "Te", "Te", "Te", "Te", "Te", "Te", "Te", "Te", "Te", "Te", "Te", "Te", "Te", "Te", "Te", "Te", "Te", "Te", "Te", "Te", "Te", "Te", "Te", "Ni", "Ni", "Ni", "Ni", "Ni", "Ni", "Ni", "Ni", "Ni", "Ni", "Ni", "Ni", "Ni", "Te", "Te", "Te", "Te", "Te", "Te", "Te", "Te", "Te", "Te", "Te", "Te", "Te"], "positions_A": [[-8.722, -9.642, 18.58], [-8.721, -8.2, 18.58], [-9.969, -7.478, 18.583], [-9.97, -6.034, 18.576], [-11.22, -5.313, 18.571], [-11.221, -3.87, 18.571], [-12.471, -3.148, 18.58], [-12.47, -1.706, 18.587], [-13.719, -0.984, 18.578], [-13.719, 0.459, 18.564], [-7.471, -7.479, 18.58], [-7.472, -6.036, 18.584], [-8.72, -5.313, 18.584], [-8.721, -3.869, 18.597], [-9.972, -3.148, 18.58], [-9.97, -1.706, 18.579], [-11.22, -0.984, 18.581], [-11.22, 0.459, 18.583], [-12.469, 1.181, 18.573], [-12.47, 2.624, 18.582], [-6.222, -5.315, 18.576], [-6.222, -3.871, 18.594], [-7.471, -3.15, 18.59], [-7.47, -1.707, 18.582], [-8.721, -0.986, 18.579], [-8.721, 0.458, 18.579], [-9.97, 1.179, 18.588], [-9.97, 2.623, 18.604], [-11.22, 3.345, 18.587], [-11.22, 4.787, 18.582], [-4.972, -3.148, 18.583], [-4.971, -1.706, 18.579], [-6.22, -0.984, 18.572], [-6.221, 0.459, 18.565], [-7.471, 1.18, 18.572], [-7.472, 2.623, 18.582], [-8.72, 3.344, 18.588], [-8.72, 4.788, 18.582], [-9.97, 5.508, 18.572], [-9.971, 6.952, 18.563], [-3.722, -0.985, 18.583], [-3.722, 0.459, 18.593], [-4.972, 1.181, 18.578], [-4.972, 2.624, 18.586], [-6.222, 3.345, 18.582], [-6.221, 4.788, 18.581], [-7.47, 5.51, 18.582], [-7.471, 6.954, 18.586], [-8.721, 7.674, 18.573], [-8.721, 9.118, 18.579], [-1.223, -0.985, 18.571], [-1.224, 0.459, 18.582], [-2.473, 1.18, 18.589], [-2.471, 2.623, 18.595], [-3.722, 3.344, 18.582], [-3.722, 4.788, 18.573], [-4.972, 5.508, 18.58], [-4.973, 6.952, 18.592], [-6.221, 7.674, 18.59], [-6.221, 9.118, 18.596], [-7.472, 9.838, 18.584], [-7.471, 11.281, 18.579], [-0.0, 0.006, 15.039], [-2.213, 3.179, 15.036], [-3.85, -0.322, 15.038], [-5.48, -3.82, 15.04], [-7.113, -7.311, 15.028], [-4.417, 6.332, 15.035], [-6.059, 2.839, 15.03], [-7.69, -0.648, 15.042], [-9.333, -4.155, 15.038], [-6.632, 9.504, 15.039], [-8.276, 6.009, 15.037], [-9.905, 2.512, 15.041], [-11.54, -0.989, 15.032], [-2.02, 0.952, 13.728], [-4.23, 4.114, 13.72], [-5.866, 0.62, 13.722], [-7.501, -2.876, 13.733], [-9.135, -6.372, 13.719], [-6.441, 7.28, 13.729], [-8.079, 3.785, 13.724], [-9.71, 0.289, 13.726], [-11.346, -3.211, 13.72], [-3.654, -2.544, 13.724], [-5.289, -6.038, 13.719], [-11.922, 3.45, 13.724], [-4.808, 10.776, 13.721], [-1.829, -1.264, 12.436], [-4.037, 1.896, 12.433], [-5.675, -1.6, 12.438], [-7.309, -5.09, 12.434], [-8.943, -8.592, 12.436], [-6.251, 5.063, 12.437], [-7.885, 1.568, 12.435], [-9.517, -1.929, 12.439], [-2.405, 5.395, 12.43], [-8.458, 8.227, 12.436], [-10.098, 4.73, 12.432], [-11.728, 1.232, 12.435], [-4.617, 8.558, 12.433], [0.0, 0.0, 9.61], [-2.211, 3.164, 9.61], [-3.845, -0.333, 9.61], [-5.48, -3.83, 9.61], [-7.114, -7.326, 9.61], [-4.422, 6.327, 9.61], [-6.056, 2.831, 9.61], [-7.69, -0.666, 9.61], [-9.325, -4.163, 9.61], [-6.633, 9.491, 9.61], [-8.267, 5.994, 9.61], [-9.902, 2.498, 9.61], [-11.536, -0.999, 9.61], [-2.019, 0.944, 8.327], [-4.23, 4.107, 8.327], [-5.864, 0.61, 8.327], [-7.498, -2.886, 8.327], [-9.132, -6.383, 8.327], [-6.441, 7.271, 8.327], [-8.075, 3.774, 8.327], [-9.709, 0.278, 8.327], [-11.344, -3.219, 8.327], [-3.653, -2.553, 8.327], [-5.287, -6.05, 8.327], [-11.92, 3.441, 8.327], [-4.807, 10.767, 8.327], [-1.826, -1.276, 7.0], [-4.037, 1.887, 7.0], [-5.672, -1.61, 7.0], [-7.306, -5.106, 7.0], [-8.94, -8.603, 7.0], [-6.249, 5.051, 7.0], [-7.883, 1.554, 7.0], [-9.517, -1.943, 7.0], [-2.403, 5.384, 7.0], [-8.46, 8.214, 7.0], [-10.094, 4.718, 7.0], [-11.728, 1.221, 7.0], [-4.614, 8.547, 7.0]]}, "structure_after_dft": {"cell_A": [[-4.999, 12.987, 0.0], [-8.748, -10.823, 0.0], [0.0, 0.0, 25.604]], "symbols": ["B", "N", "B", "N", "B", "N", "B", "N", "B", "N", "B", "N", "B", "N", "B", "N", "B", "N", "B", "N", "B", "N", "B", "N", "B", "N", "B", "N", "B", "N", "B", "N", "B", "N", "B", "N", "B", "N", "B", "N", "B", "N", "B", "N", "B", "N", "B", "N", "B", "N", "B", "N", "B", "N", "B", "N", "B", "N", "B", "N", "B", "N", "Te", "Te", "Te", "Te", "Te", "Te", "Te", "Te", "Te", "Te", "Te", "Te", "Te", "Ni", "Ni", "Ni", "Ni", "Ni", "Ni", "Ni", "Ni", "Ni", "Ni", "Ni", "Ni", "Ni", "Te", "Te", "Te", "Te", "Te", "Te", "Te", "Te", "Te", "Te", "Te", "Te", "Te", "Te", "Te", "Te", "Te", "Te", "Te", "Te", "Te", "Te", "Te", "Te", "Te", "Te", "Ni", "Ni", "Ni", "Ni", "Ni", "Ni", "Ni", "Ni", "Ni", "Ni", "Ni", "Ni", "Ni", "Te", "Te", "Te", "Te", "Te", "Te", "Te", "Te", "Te", "Te", "Te", "Te", "Te"], "positions_A": [[-8.718, -9.644, 18.573], [-8.718, -8.201, 18.574], [-9.968, -7.48, 18.582], [-9.968, -6.037, 18.573], [-11.218, -5.315, 18.57], [-11.217, -3.872, 18.567], [-12.467, -3.151, 18.582], [-12.467, -1.708, 18.581], [-13.717, -0.986, 18.586], [-13.717, 0.457, 18.567], [-7.468, -7.479, 18.575], [-7.468, -6.036, 18.588], [-8.718, -5.315, 18.585], [-8.718, -3.872, 18.603], [-9.967, -3.15, 18.574], [-9.967, -1.708, 18.566], [-11.217, -0.986, 18.564], [-11.217, 0.457, 18.571], [-12.467, 1.179, 18.568], [-12.467, 2.622, 18.577], [-6.218, -5.315, 18.591], [-6.219, -3.872, 18.61], [-7.468, -3.151, 18.601], [-7.467, -1.708, 18.586], [-8.717, -0.986, 18.57], [-8.718, 0.457, 18.575], [-9.968, 1.179, 18.585], [-9.968, 2.622, 18.616], [-11.217, 3.343, 18.593], [-11.217, 4.786, 18.588], [-4.969, -3.15, 18.586], [-4.969, -1.707, 18.583], [-6.218, -0.986, 18.578], [-6.218, 0.457, 18.578], [-7.468, 1.179, 18.578], [-7.469, 2.622, 18.59], [-8.718, 3.343, 18.598], [-8.718, 4.786, 18.591], [-9.968, 5.508, 18.584], [-9.968, 6.951, 18.578], [-3.719, -0.985, 18.586], [-3.719, 0.458, 18.615], [-4.969, 1.179, 18.603], [-4.969, 2.622, 18.614], [-6.219, 3.343, 18.589], [-6.219, 4.786, 18.584], [-7.468, 5.508, 18.585], [-7.468, 6.951, 18.595], [-8.718, 7.673, 18.583], [-8.718, 9.115, 18.584], [-1.22, -0.986, 18.573], [-1.22, 0.457, 18.585], [-2.47, 1.179, 18.607], [-2.47, 2.622, 18.616], [-3.719, 3.343, 18.603], [-3.719, 4.786, 18.581], [-4.969, 5.508, 18.584], [-4.969, 6.951, 18.604], [-6.219, 7.673, 18.605], [-6.218, 9.115, 18.612], [-7.468, 9.837, 18.587], [-7.468, 11.28, 18.579], [-0.004, 0.012, 14.991], [-2.207, 3.18, 14.987], [-3.849, -0.322, 14.99], [-5.485, -3.81, 14.997], [-7.12, -7.314, 14.989], [-4.423, 6.34, 14.992], [-6.06, 2.848, 14.993], [-7.697, -0.65, 14.99], [-9.332, -4.152, 14.988], [-6.64, 9.506, 14.99], [-8.27, 6.007, 14.994], [-9.906, 2.51, 14.991], [-11.539, -0.986, 14.986], [-2.022, 0.956, 13.675], [-4.232, 4.12, 13.675], [-5.868, 0.626, 13.676], [-7.503, -2.872, 13.677], [-9.134, -6.369, 13.669], [-6.444, 7.284, 13.678], [-8.079, 3.788, 13.677], [-9.714, 0.291, 13.672], [-11.348, -3.207, 13.672], [-3.659, -2.54, 13.675], [-5.292, -6.035, 13.679], [-11.924, 3.454, 13.675], [-4.811, 10.78, 13.674], [-1.832, -1.264, 12.401], [-4.042, 1.9, 12.399], [-5.678, -1.595, 12.402], [-7.307, -5.091, 12.399], [-8.944, -8.591, 12.399], [-6.252, 5.064, 12.403], [-7.887, 1.569, 12.401], [-9.521, -1.93, 12.4], [-2.408, 5.396, 12.398], [-8.465, 8.226, 12.404], [-10.098, 4.732, 12.402], [-11.733, 1.234, 12.399], [-4.62, 8.56, 12.398], [0.0, 0.0, 9.639], [-2.211, 3.164, 9.639], [-3.845, -0.333, 9.639], [-5.48, -3.83, 9.639], [-7.114, -7.326, 9.639], [-4.422, 6.327, 9.639], [-6.056, 2.831, 9.639], [-7.69, -0.666, 9.639], [-9.325, -4.163, 9.639], [-6.633, 9.491, 9.639], [-8.267, 5.994, 9.639], [-9.902, 2.498, 9.639], [-11.536, -0.999, 9.639], [-2.019, 0.944, 8.362], [-4.23, 4.107, 8.362], [-5.864, 0.61, 8.362], [-7.498, -2.886, 8.362], [-9.132, -6.383, 8.362], [-6.441, 7.271, 8.362], [-8.075, 3.774, 8.362], [-9.709, 0.278, 8.362], [-11.344, -3.219, 8.362], [-3.653, -2.553, 8.362], [-5.287, -6.05, 8.362], [-11.92, 3.441, 8.362], [-4.807, 10.767, 8.362], [-1.826, -1.276, 7.045], [-4.037, 1.887, 7.045], [-5.672, -1.61, 7.045], [-7.306, -5.106, 7.045], [-8.94, -8.603, 7.045], [-6.249, 5.051, 7.045], [-7.883, 1.554, 7.045], [-9.517, -1.943, 7.045], [-2.403, 5.384, 7.045], [-8.46, 8.214, 7.045], [-10.094, 4.718, 7.045], [-11.728, 1.221, 7.045], [-4.614, 8.547, 7.045]]}}], "run_times": ["starting structure from the learned potential PET-MAD (140 atoms): 32 s on 16 vCPUs (Intel Xeon).", "r²SCAN+rVV10 relaxation in our DFT code (140 atoms): 339 s on 60 vCPUs (AMD EPYC).", "r²SCAN+rVV10 single point in our DFT code (140 atoms): 216 s on 60 vCPUs (AMD EPYC).", "r²SCAN+rVV10 single points on the whole and its two parts in our DFT code (140 atoms): 195 s on 60 vCPUs (AMD EPYC)."]}